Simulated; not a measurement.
{"formula": "C9H11ClN6O2", "space_group": "P2_1", "property": "electric field gradients and quadrupole couplings", "method": {"name": "r²SCAN+rVV10", "program": "dft", "known_error": "In our tests on 74 crystals, 83 quadrupole couplings of various elements lay typically 10% from the measured ones, and within 25% four times in five, though small ones can be far off."}, "notes": ["The gradients are for atoms at rest. Vzz is the tensor's principal value of largest size. A coupling is the size of eQVzz/h, for the isotope's tabulated quadrupole moment Q (Stone, IAEA, INDC(NDS)-0833, 2021). A site's number counts its element's sites in the structure's order.", "Our tests had no ²H, and no ¹⁴N in a molecule. Where water or a CH₃, NH₃ or NH₄ group turns, a measured coupling is an average, and can be far smaller.", "The remaining notes are on the crystal's structure and ground state.", "In a crystal of molecules, the gap in r²SCAN+rVV10 was typically 35 to 45% narrower than by G₀W₀ in our tests."], "caution": "Some of these results are doubtful; see the notes after them.", "values": {"sites": {"C1": {"Vzz_1e21_V_per_m2": -2.94, "asymmetry": 0.15}, "C2": {"Vzz_1e21_V_per_m2": 1.9, "asymmetry": 0.97}, "C3": {"Vzz_1e21_V_per_m2": 3.72, "asymmetry": 0.37}, "C4": {"Vzz_1e21_V_per_m2": -1.17, "asymmetry": 0.52}, "C5": {"Vzz_1e21_V_per_m2": 2.18, "asymmetry": 0.83}, "C6": {"Vzz_1e21_V_per_m2": 2.65, "asymmetry": 0.34}, "C7": {"Vzz_1e21_V_per_m2": 5.13, "asymmetry": 0.31}, "C8": {"Vzz_1e21_V_per_m2": 3.29, "asymmetry": 0.09}, "C9": {"Vzz_1e21_V_per_m2": 3.51, "asymmetry": 0.06}, "H1": {"Vzz_1e21_V_per_m2": 2.58, "asymmetry": 0.11, "isotope": "2H", "quadrupole_coupling_size_MHz": 0.178, "highest_NQR_line_MHz": 0.138}, "H2": {"Vzz_1e21_V_per_m2": 2.64, "asymmetry": 0.07, "isotope": "2H", "quadrupole_coupling_size_MHz": 0.182, "highest_NQR_line_MHz": 0.14}, "H3": {"Vzz_1e21_V_per_m2": 2.71, "asymmetry": 0.07, "isotope": "2H", "quadrupole_coupling_size_MHz": 0.187, "highest_NQR_line_MHz": 0.144}, "H4": {"Vzz_1e21_V_per_m2": 2.71, "asymmetry": 0.07, "isotope": "2H", "quadrupole_coupling_size_MHz": 0.187, "highest_NQR_line_MHz": 0.144}, "H5": {"Vzz_1e21_V_per_m2": 2.81, "asymmetry": 0.05, "isotope": "2H", "quadrupole_coupling_size_MHz": 0.194, "highest_NQR_line_MHz": 0.148}, "H6": {"Vzz_1e21_V_per_m2": 2.69, "asymmetry": 0.07, "isotope": "2H", "quadrupole_coupling_size_MHz": 0.186, "highest_NQR_line_MHz": 0.143}, "H7": {"Vzz_1e21_V_per_m2": 2.72, "asymmetry": 0.06, "isotope": "2H", "quadrupole_coupling_size_MHz": 0.188, "highest_NQR_line_MHz": 0.144}, "H8": {"Vzz_1e21_V_per_m2": 2.79, "asymmetry": 0.07, "isotope": "2H", "quadrupole_coupling_size_MHz": 0.193, "highest_NQR_line_MHz": 0.148}, "H9": {"Vzz_1e21_V_per_m2": 2.76, "asymmetry": 0.09, "isotope": "2H", "quadrupole_coupling_size_MHz": 0.191, "highest_NQR_line_MHz": 0.148}, "H10": {"Vzz_1e21_V_per_m2": 2.73, "asymmetry": 0.07, "isotope": "2H", "quadrupole_coupling_size_MHz": 0.189, "highest_NQR_line_MHz": 0.145}, "H11": {"Vzz_1e21_V_per_m2": 2.79, "asymmetry": 0.08, "isotope": "2H", "quadrupole_coupling_size_MHz": 0.193, "highest_NQR_line_MHz": 0.149}, "O1": {"Vzz_1e21_V_per_m2": -14.0, "asymmetry": 0.3, "isotope": "17O", "quadrupole_coupling_size_MHz": 8.65, "highest_NQR_line_MHz": 2.55}, "O2": {"Vzz_1e21_V_per_m2": -14.6, "asymmetry": 0.35, "isotope": "17O", "quadrupole_coupling_size_MHz": 9.07, "highest_NQR_line_MHz": 2.66}, "N1": {"Vzz_1e21_V_per_m2": -9.06, "asymmetry": 0.11, "isotope": "14N", "quadrupole_coupling_size_MHz": 4.48, "highest_NQR_line_MHz": 3.48}, "N2": {"Vzz_1e21_V_per_m2": -4.57, "asymmetry": 0.2, "isotope": "14N", "quadrupole_coupling_size_MHz": 2.26, "highest_NQR_line_MHz": 1.81}, "N3": {"Vzz_1e21_V_per_m2": -7.76, "asymmetry": 0.45, "isotope": "14N", "quadrupole_coupling_size_MHz": 3.84, "highest_NQR_line_MHz": 3.31}, "N4": {"Vzz_1e21_V_per_m2": -10.5, "asymmetry": 0.49, "isotope": "14N", "quadrupole_coupling_size_MHz": 5.18, "highest_NQR_line_MHz": 4.52}, "N5": {"Vzz_1e21_V_per_m2": -10.1, "asymmetry": 0.1, "isotope": "14N", "quadrupole_coupling_size_MHz": 4.99, "highest_NQR_line_MHz": 3.87}, "N6": {"Vzz_1e21_V_per_m2": -8.31, "asymmetry": 0.08, "isotope": "14N", "quadrupole_coupling_size_MHz": 4.11, "highest_NQR_line_MHz": 3.16}, "Cl": {"Vzz_1e21_V_per_m2": 34.0, "asymmetry": 0.02, "Vzz_axis": "towards a neighbouring C", "isotope": "35Cl", "quadrupole_coupling_size_MHz": 67.1, "highest_NQR_line_MHz": 33.6}}}, "structure": {"cell": {"a": 8.641, "b": 7.117, "c": 9.77, "beta": 111.86}, "sites": [["C", "2a", 0.0711, 0.0172, 0.144], ["C", "2a", 0.1008, 0.7299, 0.2979], ["C", "2a", 0.1748, 0.4271, 0.4226], ["C", "2a", 0.1961, 0.915, 0.0035], ["C", "2a", 0.2051, 0.771, 0.1017], ["C", "2a", 0.2411, 0.9019, 0.8717], ["C", "2a", 0.2746, 0.5, 0.575], ["C", "2a", 0.3391, 0.0331, 0.6952], ["C", "2a", 0.3606, 0.2231, 0.9192], ["H", "2a", -0.0046, 0.099, 0.1891], ["H", "2a", 0.0465, 0.4045, 0.4143], ["H", "2a", 0.2249, 0.2954, 0.4001], ["H", "2a", 0.2202, 1.0286, 0.6011], ["H", "2a", 0.2611, 0.4061, 0.6573], ["H", "2a", 0.2373, 0.6396, 0.595], ["H", "2a", 0.2614, 0.3283, 0.8854], ["H", "2a", 0.4119, 0.1524, 0.6842], ["H", "2a", 0.3935, 0.1945, 0.0361], ["H", "2a", 0.4085, 0.9051, 0.6954], ["H", "2a", 0.4696, 0.2798, 0.9032], ["O", "2a", 0.0238, 0.7806, 0.3728], ["O", "2a", 0.207, 0.7554, 0.7974], ["N", "2a", 0.1139, 0.0645, 0.0324], ["N", "2a", 0.1257, 0.8408, 0.1912], ["N", "2a", 0.1756, 0.557, 0.3073], ["N", "2a", 0.2582, 0.4911, 0.2198], ["N", "2a", 0.2705, 0.5961, 0.1199], ["N", "2a", 0.3117, 0.0504, 0.8332], ["Cl", "2a", 0.4945, 0.513, 0.6075]], "relaxed_in": "r²SCAN+rVV10", "starting_structure": "a measured one from the Crystallography Open Database"}, "ground_state": {"method": "r²SCAN+rVV10", "program": "dft", "energy_above_hull_meV_per_atom": 302, "magnetic_order": "none"}, "notes_on_the_results": {"notes": ["Among the atoms of Cl, Vzz lies along 2 different directions.", "By Löwdin's projections, Cl's p orbital along the axis of Vzz holds 1.32 electrons, and the two across it 1.97 each on average. These counts move charge from anions to cations, so they compare only between sites with like neighbours, and to about 0.03 electron. In our tests such counts followed large changes of a gradient, but not always those of about 10%.", "Where the asymmetry is near 1, Vzz's sign and axis say little.", "The remaining notes are on the crystal's structure and ground state.", "The crystal's relaxation moved far from the starting structure.", "Its volume ends 9% smaller than in the measured structure from which it began. The calculation leaves out thermal and zero-point expansion."]}, "run_times": {"this_property": ["r²SCAN+rVV10 single point with electric field gradients (58 atoms, 72 k-points): 32 s on 16 vCPUs (AMD EPYC).", "r²SCAN+rVV10 single point (58 atoms, 72 k-points): 33 s on 16 vCPUs (AMD EPYC).", "Together these used 17 vCPU-minutes."]}}